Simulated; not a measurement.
{"formula": "NaMnFeS3", "space_group": "P2_1/m", "property": "band gap", "method": {"name": "HSE06, without phonons or spin–orbit coupling", "program": "dft", "known_error": "In our tests HSE06 left no gap in two magnets that are measured to have one of about 1 eV or more."}, "notes": ["The calculation keeps the crystal's symmetry, so it could miss a gap that needs orbitals or charges to order, or atoms to pair.", "The remaining notes are on the crystal's structure and ground state.", "Without a U, r²SCAN can turn an insulating sulfide or selenide with moments into a metal, as r²SCAN did GaV₄S₈ in our tests, though most such metals had no gap in HSE06 either.", "r²SCAN can give a metal moments that are too large, or that the real one lacks, and can choose the wrong order."], "caution": "The crystal's structure or ground state is in some doubt; see the notes after the results.", "values": {"band_gap_eV": 0.0}, "structure": {"cell": {"a": 7.727, "b": 3.554, "c": 9.174, "beta": 103.15}, "sites": [["Na", "2e", 0.1815, 0.25, 0.1975], ["Mn", "2e", 0.644, 0.25, 0.1198], ["Fe", "2e", 0.0933, 0.25, 0.5981], ["S", "2e", 0.126, 0.25, 0.8504], ["S", "2e", 0.5524, 0.25, 0.843], ["S", "2e", 0.7902, 0.25, 0.4973]], "relaxed_in": "r²SCAN", "starting_structure": "a calculated one from the Alexandria database"}, "ground_state": {"method": "r²SCAN", "program": "dft", "energy_above_hull_meV_per_atom": 40, "band_gap_eV": 0.0, "magnetic_order": "antiferromagnetic"}, "notes_on_the_results": {"notes": ["The remaining notes are on the crystal's structure and ground state.", "The crystal's relaxation moved far from the starting structure.", "In its magnetic order, a distortion strains the crystal by up to 0.6% and shifts atoms by up to 0.09 Å, which is averaged out in the structure that is given."]}, "run_times": {"this_property": ["HSE06 single point with band energies, 2 runs (24 atoms, 36 k-points, bands at 10 k-points, spin-polarised): 1.7 to 2.4 min each on 32 vCPUs (Intel Xeon).", "PBEsol+U single point, 2 runs (24 atoms, 8 k-points, spin-polarised): 24 to 29 s each on 4 vCPUs (Intel Xeon).", "PBEsol+U search for the lowest filling of the orbitals (24 atoms, 8 k-points, spin-polarised, light settings): 2.3 min on 4 vCPUs (Intel Xeon).", "Together these used 2.4 vCPU-hours."]}}